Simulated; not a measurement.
{"formula": "Ba2BiTaO6", "space_group": "R-3", "property": "dielectric response", "method": {"name": "r²SCAN perturbation theory, at 0 K", "program": "dft", "known_error": "In our tests of r²SCAN on salts of Pb or Bi, without spin–orbit coupling, the static permittivity was typically 17% from the measured one and up to 68% (12 crystals), and no electronic permittivity under 10 was compared with a measurement."}, "notes": ["The indices and the reflectance, at normal incidence, hold well below the gap and above the vibrations, and the polarisability is by Clausius and Mossotti's relation. A single permittivity is a mean over directions, and the single index and the reflectance follow from the mean electronic permittivity. The principal indices are listed lowest first, and the birefringence is their spread.", "Tensors have x along a and y in the plane of a and b, and a Born tensor is that of the atom at its site's listed position, with a row for each direction of the field.", "The listed frequencies are harmonic, at Γ and transverse, with each degenerate set given once. Stability away from Γ wasn't calculated.", "The remaining notes are on the crystal's structure and ground state.", "With spin–orbit coupling a gap in r²SCAN is usually too narrow, so it needn't be nearer the real one than the gap without."], "caution": "Some of these results are doubtful; see the notes after them.", "structure": {"cell": {"a": 6.094, "c": 14.717}, "sites": [["Ba", "6c", 0, 0, 0.2511], ["Bi", "3a", 0, 0, 0], ["Ta", "3b", 0, 0, 0.5], ["O", "18f", 0.03, 0.4618, 0.2445]], "relaxed_in": "r²SCAN", "starting_structure": "a calculated one from the Materials Project"}, "values": {"static_permittivity": 116, "electronic_permittivity": 5.13, "ionic_permittivity": 111, "refractive_index": 2.27, "principal_refractive_indices": [2.252, 2.273, 2.273], "birefringence": 0.021, "reflectance_below_the_gap": 0.15, "electronic_polarisability_Å3_per_formula_unit": 21.8, "static_permittivity_tensor": [[106, 0, 0], [0, 106, 0], [0, 0, 136]], "electronic_permittivity_tensor": [[5.17, 0, 0], [0, 5.17, 0], [0, 0, 5.07]], "born_charges_e": [{"site": "Ba", "mean": 2.73, "tensor": [[2.79, 0, 0], [0, 2.79, 0], [0, 0, 2.61]]}, {"site": "Bi", "mean": 5.39, "tensor": [[5.55, -0.35, 0], [0.35, 5.55, 0], [0, 0, 5.06]]}, {"site": "Ta", "mean": 7.82, "tensor": [[7.8, 0.35, 0], [-0.35, 7.8, 0], [0, 0, 7.86]]}, {"site": "O", "mean": -3.11, "tensor": [[-3.7, -1.13, 1.56], [-1.14, -2.61, 1.0], [1.66, 1.0, -3.02]]}], "infrared_active_frequencies_cm-1": [71, 93, 107, 111, 180, 218, 238, 239, 383, 400], "permittivity_that_each_adds": [32.7, 54.8, 4.05, 6.93, 0.44, 2.55, 0.15, 5.89, 1.23, 1.83], "other_optical_frequencies_cm-1": [23, 89, 116, 182, 347, 372, 546, 776], "highest_polar_longitudinal_frequency_cm-1": 641}, "ground_state": {"method": "r²SCAN", "program": "dft", "energy_above_hull_meV_per_atom": 10, "magnetic_order": "none"}, "notes_on_the_results": {"notes": ["Of the 111 that the ions add to the mean permittivity, 54.8 comes from the vibration at 93 cm⁻¹ (kinetic energy 52% O and 43% Bi) and 32.7 from that at 71 cm⁻¹ (52% O and 39% Ba). The polar vibrations' mean frequency, weighted by what each adds and taken over inverse squares, is 89 cm⁻¹.", "The lowest optical vibration's kinetic energy is 87% O and 13% Ba, and the highest one's 100% O.", "The lowest vibration at Γ, at 23 cm⁻¹, is too near zero to tell whether the crystal would distort.", "The structure's symmetry forbids piezoelectricity.", "The remaining notes are on the crystal's structure and ground state.", "Without spin–orbit coupling, a wide gap in r²SCAN of an oxide of Bi is typically within about 10% of the measured edge of absorption."]}, "run_times": {"this_property": ["r²SCAN DFPT Γ-point phonons, permittivity and Born charges with their ground state (10 atoms, 98 k-points, further k-points of its own for the field's response): 22 s on 16 vCPUs (AMD EPYC)."]}}